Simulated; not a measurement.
{"formula": "MoPd4Au", "space_group": "Pmmm", "property": "Bader charges", "method": {"name": "r²SCAN, with Bader's analysis of the density", "program": "our DFT code", "known_error": "In our tests on over 100 crystals, our DFT code's and VASP's mean charges of an element differed by 0.01 e in the median, and by about 0.3 e at most, in perchlorates, where our DFT code's match a calculation with all the electrons."}, "notes": ["Sites are numbered by element in the order of the structure's list, and are given only where an element's atoms differ by 0.05 e or more.", "A Bader charge is not an oxidation state: in a salt it's usually smaller, and in an alloy it also counts how the atoms share the space.", "Our own script averages the atoms' charges, and gives any maximum of the density on a bond between two like atoms of a non-metal or metalloid to those atoms.", "Electrons between the atoms, as in an electride, count as an atom's unless the density has a maximum there.", "The values leave out spin–orbit coupling."], "values": {"mean_charges_e": {"Mo": 0.92, "Pd": -0.19, "Au": -0.16}, "charges_of_unlike_sites_e": {"Pd1": -0.09, "Pd2": -0.29}, "mean_basin_volumes_Å3": {"Mo": 13.6, "Pd": 15.2, "Au": 17.4}}, "structure": {"cell": {"a": 2.779, "b": 3.982, "c": 8.285}, "sites": [["Mo", "1a", 0, 0, 0], ["Pd", "2q", 0, 0, 0.3213], ["Pd", "2t", 0.5, 0.5, 0.16], ["Au", "1h", 0.5, 0.5, 0.5]], "relaxed_in": "r²SCAN", "starting_structure": "a calculated one from the Alexandria database"}, "ground_state": {"method": "r²SCAN", "program": "our DFT code", "energy_above_hull_meV_per_atom": 0, "magnetic_order": "none"}, "run_times": {"this_property": ["Our DFT code, r²SCAN single point with Bader charges (6 atoms, 936 k-points): 22 s on 4 vCPUs (AMD EPYC)."]}}